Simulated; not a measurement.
{"formula": "RuSbTe", "space_group": "P2_1", "property": "relaxed structure and formation energy", "method": {"name": "r²SCAN", "program": "dft", "known_error": "On compounds other than oxides and halides in our tests, it missed measured formation enthalpies by 0.06 eV per atom and volumes by 1.6% on average. Its competing phases and elements may have used any of our builds. Put on one zero, their energies agreed within 0.13 meV per atom in nine of ten, but about one magnetic run in fifty ended in another state."}, "notes": ["A learned potential took the relaxation's first steps, and DFT finished it. No distortion of lower symmetry was looked for, except any that an order of spins or orbitals brings, so the crystal may be unstable against one.", "The values with spin–orbit coupling rest on a further run, with no atom moved. All the others leave it out.", "The hull is built from a list of measured and predicted phases of these elements, in the same method. Most of those were relaxed by a learned potential and then loosely by DFT, which in a few left the potential's cell as it was.", "In our tests the cohesive energies of 22 transition metals missed by 0.4 eV per atom on average, and a compound carries its elements' errors in proportion.", "A label such as Ru1 counts that element's sites, in the structure's order.", "The formation energy is relative to hcp Ru, rhombohedral Sb and trigonal Te."], "caution": "Some of these results are doubtful; see the notes after them.", "structure": {"cell": {"a": 6.656, "b": 6.569, "c": 6.74, "beta": 114.35}, "sites": [["Ru", "2a", 0.223, 0, 0.4596], ["Ru", "2a", 0.2279, 0.5, 0.9573], ["Sb", "2a", 0.1496, 0.8532, 0.0784], ["Sb", "2a", 0.3554, 0.3592, 0.3706], ["Te", "2a", 0.1552, 0.6339, 0.5729], ["Te", "2a", 0.352, 0.1285, 0.8739]], "relaxed_in": "r²SCAN", "before_relaxation": {"source": "a calculated one from the Alexandria database", "space_group": "P2_1", "cell": {"a": 6.688, "b": 6.597, "c": 6.776, "beta": 114.54}, "sites": [["Ru", "2a", 0.2229, 0, 0.459], ["Ru", "2a", 0.2283, 0.4986, 0.9562], ["Sb", "2a", 0.1494, 0.8515, 0.0779], ["Sb", "2a", 0.3559, 0.3571, 0.369], ["Te", "2a", 0.1555, 0.6339, 0.5717], ["Te", "2a", 0.352, 0.1289, 0.8729]]}}, "values": {"formation_energy_eV_per_atom": -0.368, "energy_above_hull_meV_per_atom": 11, "cohesive_energy_eV_per_atom": 4.07, "band_gap_eV": 0.94, "gap_is_direct": false, "least_direct_gap_eV": 1.01, "density_g_per_cm3": 8.67, "volume_Å3_per_atom": 22.37, "magnetic_order": "none", "formation_energy_with_spin_orbit_eV_per_atom": -0.36, "band_gap_with_spin_orbit_eV": 0.9, "least_direct_gap_with_spin_orbit_eV": 1.0, "dimensions_of_bonding": 3, "is_polar": true, "nearest_neighbours_Å": {"Ru–Sb": 2.58, "Ru–Te": 2.59}, "neighbours": {"Ru1": "3 Te (1 at 2.59, 1 at 2.62 and 1 at 2.70 Å), 3 Sb (1 at 2.59, 1 at 2.67 and 1 at 2.72 Å) and 1 Ru at 3.15 Å", "Ru2": "3 Sb (1 at 2.58, 1 at 2.61 and 1 at 2.72 Å), 3 Te (1 at 2.59, 1 at 2.68 and 1 at 2.71 Å) and 1 Ru at 3.15 Å", "Sb1": "3 Ru (1 at 2.58, 1 at 2.59 and 1 at 2.61 Å), 4 Te (1 at 2.92 and 3 at 3.52 to 3.71 Å) and 1 Sb at 3.47 Å [1 more Te at 3.78 Å]", "Sb2": "3 Ru (1 at 2.67 and 2 at 2.72 Å) and 3 Te (1 at 2.90, 1 at 3.45 and 1 at 3.50 Å) [2 more Te at 3.67 to 3.72 Å]", "Te1": "3 Ru (2 at 2.59 and 1 at 2.62 Å) and 2 Sb at 2.90 and 3.45 Å", "Te2": "3 Ru (1 at 2.68, 1 at 2.70 and 1 at 2.71 Å) and 3 Sb (1 at 2.92, 1 at 3.50 and 1 at 3.52 Å) [TeRu₃Sb tetrahedron, angles 100 to 123°]"}, "lowest_mixture_of_other_formulas": [{"formula": "RuSb2", "space_group": "Pnnm", "share_of_atoms": 0.5, "formation_energy_eV_per_atom": -0.286, "structure_is_from": "the Materials Project"}, {"formula": "RuTe2", "space_group": "Pnnm", "share_of_atoms": 0.5, "formation_energy_eV_per_atom": -0.398, "structure_is_from": "the Materials Project"}], "energy_above_that_mixture_meV_per_atom": -26}, "measured": ["Measured on RuSbTe (P21/c): band gap 0.5 eV.", "Measured on RuSbTe (P21/c): band gap 0.5 eV (thermal gap, from data above 500 K, resistivity vs temperature).", "Measured on RuSbTe (arsenopyrite type, P21/c): density 8.87 g/cm³ (298 K, X-ray density)."], "notes_on_the_results": {"notes": ["Through its 3 Te, Ru1 shares edges with 2 Sb, and corners with 6 Ru (Ru–Te–Ru 75 to 128°) and 7 Sb. Through its 3 Te, Ru2 shares edges with 2 Sb, and corners with 6 Ru (Ru–Te–Ru 75 to 128°) and 6 Sb. Through its 4 Te, Sb1 shares edges with 3 Ru and 2 Sb, and corners with 6 Ru and 6 Sb (Sb–Te–Sb 65 to 149°). Through its 3 Te, Sb2 shares edges with 1 Ru and 2 Sb, and corners with 7 Ru and 4 Sb (Sb–Te–Sb 65 to 149°).", "The crystal lies 11 meV per atom above another structure of this formula, one from our own calculations in space group P2_1/c. That structure has a formation energy of −0.379 eV per atom and 22.4 Å³ per atom, and is listed with 12 atoms in its primitive cell. On its own mesh of k-points, that structure's gap is 1.0 eV in r²SCAN.", "Another structure of this formula, one from the Materials Project in space group P2_1/c, lies 7 meV per atom above the crystal.", "No moments survive from a start with parallel spins.", "The band gap is indirect, from the zone-boundary point k = (0.5, 0, 0) to the zone-boundary point k = (0.5, 0.5, −0.5). The least direct gap lies at the zone-boundary point k = (0.5, 0, 0). Here k is in the reciprocal axes of the conventional cell.", "Without spin–orbit coupling, a narrow gap in r²SCAN of a compound of Sb, Te, Hg or Tl can be too wide as well as too narrow."]}, "run_times": {"relaxation_and_ground_state": ["The learned potential PET-MAD, first guess at the structure, which DFT may not use (12 atoms): 17 s on 4 vCPUs (AMD EPYC).", "r²SCAN single point, 3 runs (12 atoms): from 15 s (48 k-points) to 37 s (150 k-points) on 4 vCPUs (AMD EPYC), summing to 75 s.", "r²SCAN relaxation (12 atoms, 32 k-points, 6 steps): 28 s on 4 vCPUs (AMD EPYC).", "r²SCAN single point with band energies, 2 runs (12 atoms, 96 k-points): 15 s (bands at 44 k-points) and 26 s (bands at 161 k-points) on 16 vCPUs (AMD EPYC).", "r²SCAN single point with band energies, 2 runs (12 atoms, 96 k-points): 23 s (bands at 6 k-points) and 28 s (bands at 27 k-points) on 4 vCPUs (AMD EPYC).", "r²SCAN+SOC single point with band energies (12 atoms, 48 k-points, bands at 13 k-points): 42 s on 16 vCPUs (Intel Xeon).", "Together these used 34 vCPU-minutes."]}}